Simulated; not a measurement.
{"formula": "YMo2Fe10", "space_group": "Immm", "property": "orbital make-up of the electronic states", "method": {"name": "r²SCAN, with Löwdin's projections of the states", "program": "our DFT code", "known_error": "In our tests on 61 crystals, our DFT code and VASP agreed within 0.05 eV on a centre and 1 point on a share nine times in ten, but another choice of orbitals often changes a share by 10 to 60% of itself, and typically moves a centre by 0.1 eV, or by 0.3 for an early metal's d and 0.7 for a metal's p."}, "notes": ["Our DFT code projects the states on free atoms' orbitals, made orthogonal by Löwdin's method, and our own script averages over energy, so counts and shares are approximate.", "A shell's centre is the mean energy of the middle 80% of its filled states, over all its element's atoms, and its marks are the means around their 10% and 90% points. Its count includes its share of the bonds, so a formally empty shell has one too.", "Energies are from the Fermi level, and states are counted down to −12 eV, or −17 for Y 4d and Mo 4d. A shell may have gaps between its marks, so its centre is a mean and needn't be a level. Weight in a distant band can pull a mark far out, and the centre too.", "Densities of states are of both spins, and are converged to about 5%, except beside narrow peaks and in dips. Those at the Fermi level are averaged over about 0.1 eV, so beside a steep edge they take in its tail.", "The rest of the states lies in shells that aren't named, such as most elements' outer s, or in no orbital, as between the atoms. Most metals' empty p shells aren't projected on, so their neighbours' counts and shares take in part of that weight.", "The d shell of Y is wide enough to take in part of the neighbours' states, so its weight in the filled states and at the Fermi level can be too high.", "The remaining notes are on the crystal's structure and ground state.", "r²SCAN puts the magnetic metals Cr, Fe and Co too low in energy beside many of their compounds, so one that has been made can seem unstable, most of all where that element is among its competing phases.", "r²SCAN can give a metal moments that are too large, or that the real one lacks, and can choose the wrong order."], "structure": {"cell": {"a": 4.84, "b": 8.531, "c": 8.597}, "sites": [["Y", "2a", 0, 0, 0], ["Mo", "4i", 0, 0, 0.3631], ["Fe", "4g", 0, 0.355, 0], ["Fe", "4h", 0, 0.2963, 0.5], ["Fe", "4j", 0.5, 0, 0.23], ["Fe", "8k", 0.25, 0.25, 0.25]], "relaxed_in": "r²SCAN", "starting_structure": "a calculated one from the Materials Project"}, "values": {"filled_shells": {"Y 4d": {"electrons_per_atom": 2.3, "centre_eV": -2.46, "lower_mark_eV": -4.9, "upper_mark_eV": -0.7}, "Mo 4d": {"electrons_per_atom": 5.4, "centre_eV": -2.73, "lower_mark_eV": -4.7, "upper_mark_eV": -0.8}, "Fe 3d": {"electrons_per_atom": 6.7, "centre_eV": -2.6, "lower_mark_eV": -4.5, "upper_mark_eV": -0.9}}, "states_at_the_fermi_level_per_eV_per_atom": 0.58, "mean_states_per_eV_per_atom_in_ranges_from_the_fermi_level": {"−1.5 to 0 eV": 1.17, "−0.3 to 0 eV": 0.51, "0 to 0.3 eV": 0.69, "0 to 1.5 eV": 0.86}, "shares_at_the_fermi_level_percent": {"Fe 3d": 62, "Mo 4d": 17, "Y 4d": 5, "the rest": 16}, "states_at_the_fermi_level_per_eV_per_atom_of_its_element": {"Y 4d": 0.36, "Mo 4d": 0.64, "Fe 3d": 0.47}}, "ground_state": {"method": "r²SCAN", "program": "our DFT code", "energy_above_hull_meV_per_atom": 65, "magnetic_order": "ferromagnetic"}, "notes_on_the_results": {"notes": ["Within 1.5 eV of the Fermi level the density of states, per eV and atom and averaged over about 0.1 eV, is highest (1.77) at −1.40 eV. Within 1.5 eV of the Fermi level it is lowest (0.50) at −0.15 eV."]}, "run_times": {"this_property": ["Our DFT code, r²SCAN single point with density of states (13 atoms, 9×9×9 k-mesh, 16×16×16 k-mesh for the density of states, spin-polarised): 3.0 min on 16 vCPUs (AMD EPYC)."]}}